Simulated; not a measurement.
{"title": "Next cycle's ligand exchange, on α-cristobalite SiO₂(101) with 4.9 single silanols per nm²: first BCl₃ binds at O–H and loses Cl as HCl; then H₂O replaces the grafted group's Cl with OH, releasing HCl (twice); and in this step ZnEt₂ binds at the grafted group's O–H and loses Et as C₂H₆", "sort": "next cycle's ligand exchange", "process": "Steps of this sort occur in a precursor's half-cycle of atomic layer deposition. These molecules and this surface are one of many combinations that were calculated for comparison, and need not be a working process.", "equation": "B–O–H* + ZnEt₂ → B–O–ZnEt* + C₂H₆", "notation": "A star marks what is bound to the surface. The atoms before a grafted atom count the surface's hydrogens that its ligands have taken, and it may be bonded to more. Et is ethyl.", "surface": "α-cristobalite SiO₂(101) with 4.9 single silanols per nm², carrying the product of O–H* + BCl₃ → O–BCl₂* + HCl, and then of O–BCl₂* + H₂O → O–BCl(OH)* + HCl, and then of O–BCl(OH)* + H₂O → O–B(OH)₂* + HCl. Its B atom is bonded to one O of the face's own", "molecules": ["BCl₃, boron trichloride", "H₂O, water", "ZnEt₂, diethylzinc (DEZ)", "C₂H₆, ethane"], "series": [{"series": "on α-cristobalite SiO₂(101) with 4.9 single silanols per nm², at a grafted M–OH: ZnEt₂ binds at O–H and loses Et as C₂H₆", "what_changes": "the hydroxide or amide that is grafted beneath", "here": "B(OH)₂"}], "method": {"slab": "The slab was cut from the bulk crystal, with two sheets of tetrahedra. Its lowest layers are held at the bulk's places, and their cut bonds are capped with H. Its top was annealed with the learned potential PET-MAD-S 1.6, and r²SCAN+rVV10 then chose among several forms. The cell has r²SCAN+rVV10's own lattice constants. For this record DFT relaxed all but the 40 held atoms of the slab's 116 (BSi₃₂H₁₇O₆₆), in a periodic cell of 12.86 by 12.86 Å at 99° (1.63 nm²) that is 27.5 Å high. Any DFT that went into making the slab beforehand, as for its lattice constants, was done in our DFT code, another plane-wave PAW code.", "dft": "Plane-wave PAW DFT in VASP 6.6.1, with a cutoff of 500 eV, the Γ point alone, Gaussian smearing of 0.01 eV and a dipole correction. Each gas is one molecule in a box, at the same cutoff. The PAW datasets are VASP's B_GW, C_GW_new, H_GW, O_GW_new, Si and Zn_GW, whose projectors are applied in real space on slabs. Structures were converged on r²SCAN+rVV10's own forces, to 0.03 eV/Å unless a doubt says otherwise, by our optimiser, in which a learned potential only chooses the next point. Each energy is then a single point from a fresh start, with its total moment held at a whole number. Where a closed shell on a slab had orbitals that polarise easily, or a narrow gap, a start with opposed moments was tried too, and a triplet if that won, if the gap was narrow or, in r²SCAN+rVV10, if one atom had filled and empty levels close together. A molecule with a small gap was tried at other total moments. Other methods began from r²SCAN+rVV10's moments, and on a slab kept an open shell's total. The lowest state is given, and that search can miss a lower one. The values in HSE06-D3(BJ), rev-vdW-DF2 and RPBE are such single points on r²SCAN+rVV10's structures, and not those methods' own minima or saddles. RPBE has no dispersion term, so can put a state that dispersion binds, as it does a large adsorbed molecule, far too high. Short launches in RPBE start each run, seed its spins, and print the charges of r²SCAN+rVV10's orbitals, which they then hold still. Their energies and forces, of which VASP can warn, aren't used.", "search": "Paths were searched with the potential PET-MAD (PET-MAD-S 1.6, learned from r²SCAN without spin), with D3(BJ) added. From 6 choices of reacting atoms it relaxed 224 poses with the bonds half made, tried to climb from 32 of them to saddles, and drove the bonds from 20 other starts, and found 30 paths, repeats included. The choices were of these sorts: at an OH bonded to one B, with that group's own hydrogen; at an OH bonded to one B, with the proton of a neighbour, an OH bonded to one B. A second learned potential made 191 further searches for saddles and relaxed 200 poses of the adsorbed gas. 5 of the lowest paths were then tried in DFT. The record gives one that runs downhill from the gas if there is one, and otherwise the lowest, preferring those without side reactions. Each saddle has a negative curvature in DFT, and was followed down on both sides. A lower path, or another reaction altogether, may exist. Any barrier between the gas and the path's start wasn't searched for in DFT.", "zero_point_terms": "They are harmonic, from the vibrations of 18 atoms at and around the reacting bonds, with all the others held. Each is for r²SCAN+rVV10's own states, and needn't suit a method whose value is between others. DFT's are from central differences of 0.03 Å, which soften the turning of an X–H, so that a free H₂'s or HF's reads up to about 200i cm⁻¹. "}, "known_errors": ["This sort of step missed our check against measurements. Against 4 measured apparent activation energies, of silanes with silica's OH and of water with Al–CH₃, with zero-point terms added, r²SCAN+rVV10 was off by 0.27 eV on average (31% of their mean size), and too low in 2. On the same structures the error was 0.26 eV (30%) in HSE06-D3(BJ), 0.28 eV (33%) in rev-vdW-DF2, 0.48 eV (56%) in RPBE. Of 5 differences over 0.3 eV between those cases, r²SCAN+rVV10 had the right sign in 3, and was off by 0.45 eV (55%) on average. One reference was measured in supercritical CO₂, and one is our slope through two measured rates. No barrier of a metal precursor, or on a nitride, was checked. As a rough test of energies, one molecule's ligand exchanges in r²SCAN+rVV10 released this share of a whole cycle's measured heat, which includes the film's condensation: 72% for Al₂O₃. These checks, and any counts of repeated searches, are from calculations in our DFT code, another code. On our DFT code's structures for 81 cases, VASP's barriers and energies differed from that code's by a mean 0.016 eV in r²SCAN+rVV10 (1.4% of their mean size), by 0.009 eV or less in HSE06-D3(BJ) and RPBE (under 1%), and by 0.031 eV in rev-vdW-DF2 (3%). In the 38 quickest of 64 cases that were repeated whole, r²SCAN+rVV10's values differed by a median 0.013 eV (1%). But three of those searches ended with another path or site, and had values up to fourfold, or 1.5 eV, apart.", "In 97 random steps of this kind, searched with one potential, a second search with twice the tries found a path more than 0.1 eV lower, or one with no barrier, in 16, where barriers averaged 0.9 eV. Three slower ones hadn't ended, and neither search can find a mechanism that wasn't among its routes.", "In our DFT code, a finer k-mesh moved barriers and reaction energies by under 0.01 eV on average (under 1%), and by 0.17 eV at most.", "Energies are electronic ones, extrapolated to no smearing, with no zero-point, thermal or entropy terms and no spin–orbit coupling. They hold for this slab and coverage, and the slab's size wasn't varied for this case."], "reacting_bonds": {"site_and_mechanism": "at an OH bonded to one B, with that group's own hydrogen", "bonds_to_form": ["H114–C119", "Zn117–O112"], "bonds_to_break": ["O112–H114", "Zn117–C119"]}, "outcome": "One saddle was found on the path.", "values": [{"quantity": "barrier", "definition": "The energy of the saddle less that of the adsorbed complex. The path itself starts 0.08 eV above the latter, and no barrier between those two was calculated.", "eV": {"r²SCAN+rVV10": 0.54, "HSE06-D3(BJ)": 0.7, "rev-vdW-DF2": 0.57, "RPBE": 0.68}, "agreement": "The slab's 3 methods with dispersion span 0.16 eV, or 30% of r²SCAN+rVV10's value.", "zero_point_term_to_add_eV": {"r²SCAN+rVV10": -0.11}}, {"quantity": "saddle's energy from the gas", "definition": "The energy of the saddle less that of the reactants apart. It's negative where the saddle lies below the gas's level.", "eV": {"r²SCAN+rVV10": -0.17, "HSE06-D3(BJ)": -0.02, "rev-vdW-DF2": 0.01, "RPBE": 1.1}, "agreement": "The slab's 3 methods with dispersion lie on both sides of zero, and span 0.18 eV, or 106% of r²SCAN+rVV10's value. RPBE, without dispersion, has the opposite sign to r²SCAN+rVV10.", "zero_point_term_to_add_eV": {"r²SCAN+rVV10": -0.07}}, {"quantity": "reverse barrier", "definition": "The energy of the saddle less that of the path's end.", "eV": {"r²SCAN+rVV10": 1.56, "HSE06-D3(BJ)": 1.62, "rev-vdW-DF2": 1.51, "RPBE": 1.74}, "agreement": "The slab's 3 methods with dispersion span 0.11 eV, or 7% of r²SCAN+rVV10's value.", "zero_point_term_to_add_eV": {"r²SCAN+rVV10": -0.09}}, {"quantity": "largest rise", "definition": "Each method's own largest rise from one state to a later one, between the reactants and the products, among the states that it calculated. In r²SCAN+rVV10 it's from the adsorbed complex to the saddle.", "eV": {"r²SCAN+rVV10": 0.54, "HSE06-D3(BJ)": 0.7, "rev-vdW-DF2": 0.57, "RPBE": 1.1}, "agreement": "The slab's 3 methods with dispersion span 0.16 eV, or 30% of r²SCAN+rVV10's value.", "zero_point_term_to_add_eV": {"r²SCAN+rVV10": -0.11}}, {"quantity": "adsorption energy", "definition": "The energy of the adsorbed complex less that of the reactants apart. It's negative where the gas binds, before it reacts. Only places near the reacting sites were searched.", "eV": {"r²SCAN+rVV10": -0.71, "HSE06-D3(BJ)": -0.72, "rev-vdW-DF2": -0.57, "RPBE": 0.42}, "agreement": "The slab's 3 methods with dispersion agree on the sign, and span 0.15 eV, or 21% of r²SCAN+rVV10's value. RPBE, without dispersion, has the opposite sign to r²SCAN+rVV10.", "zero_point_term_to_add_eV": {"r²SCAN+rVV10": 0.04}}, {"quantity": "reaction energy", "definition": "The energy of the products apart less that of the reactants apart. It's negative where the step releases energy. The surface after was relaxed from this path's end, and may not be in its lowest form.", "eV": {"r²SCAN+rVV10": -1.54, "HSE06-D3(BJ)": -1.47, "rev-vdW-DF2": -1.39, "RPBE": -0.79}, "agreement": "The slab's 3 methods with dispersion agree on the sign, and span 0.15 eV, or 10% of r²SCAN+rVV10's value. RPBE, without dispersion, has the same sign as r²SCAN+rVV10.", "zero_point_term_to_add_eV": {"r²SCAN+rVV10": 0.01}}, {"quantity": "reaction energy to the lowest product found", "definition": "The same equation's energy, to the lowest product of a separate search over sites and conformers, which a learned potential proposed and DFT relaxed. No path to that product was calculated. This case's series take this value. Its route or site, before it relaxed: at an OH bonded to one B, with that group's own hydrogen. In it O115 is bonded to B111 and Zn117; Zn117 is bonded to O115 and C119. It's the lower of the two in r²SCAN+rVV10, but in RPBE the product of the plain reaction energy lies lower.", "eV": {"r²SCAN+rVV10": -1.64, "HSE06-D3(BJ)": -1.57, "rev-vdW-DF2": -1.45, "RPBE": -0.73}, "agreement": "The slab's 3 methods with dispersion agree on the sign, and span 0.19 eV, or 12% of r²SCAN+rVV10's value. RPBE, without dispersion, has the same sign as r²SCAN+rVV10."}, {"quantity": "reaction energy before anything leaves", "definition": "The energy of the path's end less that of the reactants apart.", "eV": {"r²SCAN+rVV10": -1.74, "HSE06-D3(BJ)": -1.64, "rev-vdW-DF2": -1.51, "RPBE": -0.64}, "agreement": "The slab's 3 methods with dispersion agree on the sign, and span 0.23 eV, or 13% of r²SCAN+rVV10's value. RPBE, without dispersion, has the same sign as r²SCAN+rVV10.", "zero_point_term_to_add_eV": {"r²SCAN+rVV10": 0.02}}, {"quantity": "desorption energy of what leaves", "definition": "The energy of the products apart less that of the path's end. It includes the surface's relaxation afterwards, and no barrier to it was searched for.", "eV": {"r²SCAN+rVV10": 0.19, "HSE06-D3(BJ)": 0.16, "rev-vdW-DF2": 0.12, "RPBE": -0.15}, "agreement": "The slab's 3 methods with dispersion agree on the sign, and span 0.07 eV, or 37% of r²SCAN+rVV10's value. RPBE, without dispersion, has the opposite sign to r²SCAN+rVV10.", "zero_point_term_to_add_eV": {"r²SCAN+rVV10": -0.01}}], "rate_constants": {"about": "log₁₀ of rates in s⁻¹ over one saddle at one site, by harmonic transition-state theory. Each takes its method's energies, and r²SCAN+rVV10's quantum vibrations of the atoms that the zero-point terms cover, with those under 50 cm⁻¹ raised to that. The spread is that of the methods with dispersion. It isn't the whole error, since tunnelling, other paths, anharmonic motion and the other atoms' entropy are left out. None is given where a barrier is too low for the theory, or from a molecule that the method binds by under 3kT. They haven't been checked against measurements, and aren't rates of growth or etching.", "tables": [{"of": "From the gas over the saddle. It's for a free site and an ideal gas at 1 Torr, and holds while adsorbed molecules mostly desorb again. None is given where they would mostly fill the site.", "rates": [{"celsius": 100, "log10_per_second": {"r²SCAN+rVV10": 2.8, "HSE06-D3(BJ)": 0.7, "rev-vdW-DF2": 0.4, "RPBE": -14.4}, "spread_in_decades": 2.4}, {"celsius": 200, "log10_per_second": {"r²SCAN+rVV10": 2.2, "HSE06-D3(BJ)": 0.5, "rev-vdW-DF2": 0.3, "RPBE": -11.4}, "spread_in_decades": 1.9}, {"celsius": 300, "log10_per_second": {"r²SCAN+rVV10": 1.8, "HSE06-D3(BJ)": 0.5, "rev-vdW-DF2": 0.3, "RPBE": -9.4}, "spread_in_decades": 1.5}, {"celsius": 400, "log10_per_second": {"r²SCAN+rVV10": 1.6, "HSE06-D3(BJ)": 0.4, "rev-vdW-DF2": 0.3, "RPBE": -7.9}, "spread_in_decades": 1.3}]}, {"of": "From the adsorbed complex over the saddle. The molecule can desorb instead, so this doesn't rank gases by how readily they react.", "rates": [{"celsius": 100, "log10_per_second": {"r²SCAN+rVV10": 6.2, "HSE06-D3(BJ)": 4.0, "rev-vdW-DF2": 5.8, "RPBE": null}, "spread_in_decades": 2.2}, {"celsius": 200, "log10_per_second": {"r²SCAN+rVV10": 7.4, "HSE06-D3(BJ)": 5.7, "rev-vdW-DF2": 7.1, "RPBE": null}, "spread_in_decades": 1.7}, {"celsius": 300, "log10_per_second": {"r²SCAN+rVV10": 8.2, "HSE06-D3(BJ)": 6.8, "rev-vdW-DF2": 7.9, "RPBE": null}, "spread_in_decades": 1.4}, {"celsius": 400, "log10_per_second": {"r²SCAN+rVV10": 8.8, "HSE06-D3(BJ)": 7.6, "rev-vdW-DF2": 8.5, "RPBE": null}, "spread_in_decades": 1.2}]}, {"of": "Backwards from the path's end over the saddle. The molecule can desorb instead, so this doesn't rank gases by how readily they react.", "rates": [{"celsius": 100, "log10_per_second": {"r²SCAN+rVV10": -9.4, "HSE06-D3(BJ)": -10.1, "rev-vdW-DF2": -8.7, "RPBE": null}, "spread_in_decades": 1.4}, {"celsius": 200, "log10_per_second": {"r²SCAN+rVV10": -5.3, "HSE06-D3(BJ)": -5.9, "rev-vdW-DF2": null, "RPBE": null}}, {"celsius": 300, "log10_per_second": {"r²SCAN+rVV10": -2.6, "HSE06-D3(BJ)": -3.1, "rev-vdW-DF2": null, "RPBE": null}}, {"celsius": 400, "log10_per_second": {"r²SCAN+rVV10": -0.7, "HSE06-D3(BJ)": null, "rev-vdW-DF2": null, "RPBE": null}}]}]}, "notes": ["HSE06-D3(BJ)'s exact exchange is on VASP's coarser grid (PRECFOCK = Fast). "], "states": {"about": "All of these are r²SCAN+rVV10's, unless a key names another method. An atom's number is its place in the cell, and a bonded neighbour is any atom within about 1.3 times the sum of the covalent radii, which at a saddle can be a mere contact. Energies count from the surface before the step, with any arriving gas far away. An imaginary wavenumber is from DFT's curvature along a direction that the optimiser's model gave, so its size is roughly a lower limit. Stiff vibrations are the harmonic ones above 1300 cm⁻¹, of the atoms around the reacting bonds alone. A slab's gap and edges are those of the whole thin slab at its k-points, surface states and underside included, so they aren't the material's own. Where a molecule has no bound empty level, its LUMO is a state of its box. The dipole is the whole cell's, and is positive where its positive end is on top. Bader's charges are from VASP's smooth valence density, in basins that critic2 found, and in tests lay up to 0.23 e from those of our DFT code (about 6% of Si's, and 10% of H's). ", "in_order": [{"state": "the surface before the step", "is": "a minimum", "lengths_Å": {"O112–H114": 0.96}, "stiff_vibrations_per_cm": [1345, 3807], "bonded_neighbours_Å": {"O112": "H114 0.96, B111 1.37", "H114": "O112 0.96"}, "bader_charges_e": {"O112": -1.44, "H114": 0.67}, "gap_eV": {"r²SCAN+rVV10": 6.63, "HSE06-D3(BJ)": 7.7}, "band_edges_from_the_vacuum_eV": {"r²SCAN+rVV10": {"highest_filled": -8.05, "lowest_empty": -1.42}, "HSE06-D3(BJ)": {"highest_filled": -8.98, "lowest_empty": -1.28}}, "dipole_e_Å": 0.03}, {"state": "the arriving gas", "is": "a molecule of ZnC₄H₁₀", "lengths_Å": {"Zn117–C119": 1.93}, "bonded_neighbours_Å": {"Zn117": "C119 1.93, C126 1.93", "C119": "H123 1.10, H124 1.10, C118 1.53, Zn117 1.93"}, "bader_charges_e": {"Zn117": 0.74, "C119": -0.27}, "homo_lumo_gap_eV": {"r²SCAN+rVV10": 5.14, "HSE06-D3(BJ)": 5.56}}, {"state": "the adsorbed complex", "is": "a minimum off the path, the lowest that was found with the gas whole, which may lie at another site", "energy_eV": -0.71, "lengths_Å": {"Zn117–C119": 1.95, "Zn117–Si84": 3.42, "Zn117–O107": 2.89}, "bonded_neighbours_Å": {"Si84": "O79 1.61, O60 1.61, O88 1.62, O107 1.63", "O107": "H110 0.97, Si84 1.63", "Zn117": "C126 1.94, C119 1.95", "C119": "H123 1.10, H124 1.10, C118 1.53, Zn117 1.95"}, "bader_charges_e": {"Si84": 3.24, "O107": -1.48, "Zn117": 0.77, "C119": -0.3, "sum over the atoms from the gas": 0.02}, "gap_eV": {"r²SCAN+rVV10": 4.3, "HSE06-D3(BJ)": 4.99}, "dipole_e_Å": 0.09}, {"state": "the path's start", "is": "a minimum", "energy_eV": -0.63, "lengths_Å": {"H114–C119": 2.2, "Zn117–O112": 3.07, "O112–H114": 0.97, "Zn117–C119": 1.96}}, {"state": "the saddle", "is": "a saddle", "energy_eV": -0.17, "lengths_Å": {"H114–C119": 1.41, "Zn117–O112": 2.58, "O112–H114": 1.26, "Zn117–C119": 2.09}, "angles_deg": {"O112–H114–C119": 172, "Zn117–C119–H114": 61, "H114–O112–Zn117": 43, "C119–Zn117–O112": 69}, "imaginary_wavenumber_per_cm": 1109, "bonded_neighbours_Å": {"O112": "B111 1.33", "H114": "C119 1.41, Zn117 1.87", "Zn117": "H114 1.87, C126 1.93, C119 2.09, O104 2.20", "C119": "H123 1.10, H124 1.11, H114 1.41, C118 1.53, Zn117 2.09"}, "bader_charges_e": {"O112": -1.46, "H114": 0.42, "Zn117": 0.93, "C119": -0.4}, "gap_eV": {"r²SCAN+rVV10": 4.63, "HSE06-D3(BJ)": 5.37}, "dipole_e_Å": 0.06, "other_bonds_since_the_reactants": "O104–Zn117 formed"}, {"state": "the path's end", "is": "a minimum", "energy_eV": -1.74, "lengths_Å": {"H114–C119": 1.1, "Zn117–O112": 1.86, "O112–H114": 2.8, "Zn117–C119": 3.06}, "bonded_neighbours_Å": {"O112": "B111 1.33, Zn117 1.86", "H114": "C119 1.10", "Zn117": "O112 1.86, C126 1.92", "C119": "H123 1.09, H124 1.10, H114 1.10, C118 1.52"}, "bader_charges_e": {"O112": -1.46, "H114": -0.05, "Zn117": 1.0, "C119": 0.06}, "gap_eV": {"r²SCAN+rVV10": 4.96, "HSE06-D3(BJ)": 5.7}, "dipole_e_Å": -0.04}, {"state": "the surface after the step", "is": "a minimum", "lengths_Å": {"Zn117–O112": 1.85}, "bonded_neighbours_Å": {"O112": "B111 1.34, Zn117 1.85", "Zn117": "O112 1.85, C126 1.92"}, "bader_charges_e": {"O112": -1.46, "Zn117": 0.99}, "gap_eV": {"r²SCAN+rVV10": 5.05, "HSE06-D3(BJ)": 5.79}, "band_edges_from_the_vacuum_eV": {"r²SCAN+rVV10": {"highest_filled": -6.63, "lowest_empty": -1.58}, "HSE06-D3(BJ)": {"highest_filled": -7.15, "lowest_empty": -1.36}}, "dipole_e_Å": -0.11}, {"state": "the leaving gas", "is": "a molecule of C₂H₆", "lengths_Å": {"H114–C119": 1.09}, "bonded_neighbours_Å": {"H114": "C119 1.09", "C119": "H114 1.09, H124 1.09, H123 1.09, C118 1.52"}, "bader_charges_e": {"H114": -0.01, "C119": 0.11}, "homo_lumo_gap_eV": {"r²SCAN+rVV10": 8.32, "HSE06-D3(BJ)": 8.75}}]}, "structures": {"about": "Positions in Å of the reacting groups and the atoms that hold them, with the vacuum along +z. The slab is periodic in its plane, so two bonded atoms may be printed a cell apart. The minima and saddles are r²SCAN+rVV10's.", "the path's start": "O104 5.14 11.75 14.39; B111 2.02 11.27 14.78; O112 2.00 12.38 15.56; H114 2.66 12.35 16.28; Zn117 4.79 13.52 16.18; C118 3.59 12.75 18.77; C119 4.42 12.22 17.59; H120 3.53 12.02 19.59; H121 4.02 13.66 19.18; H122 2.57 12.99 18.48; H123 4.02 11.26 17.24; H124 5.43 11.96 17.94; C125 4.37 16.37 15.73; C126 5.05 15.13 15.13; H127 4.74 16.60 16.73; H128 4.55 17.27 15.12; H129 3.29 16.24 15.80; H130 4.69 14.96 14.12; H131 6.13 15.30 15.03", "the saddle": "O104 5.08 11.79 14.40; B111 2.05 11.41 14.72; O112 2.16 12.55 15.40; H114 3.04 12.47 16.30; Zn117 4.56 13.43 15.77; C118 3.24 13.15 18.52; C119 3.89 12.32 17.41; H120 3.40 12.71 19.51; H121 3.63 14.17 18.54; H122 2.16 13.22 18.36; H123 3.57 11.27 17.45; H124 4.98 12.24 17.58; C125 4.40 16.35 15.81; C126 5.10 15.17 15.13; H127 4.64 16.41 16.88; H128 4.71 17.30 15.36; H129 3.32 16.28 15.73; H130 4.89 15.18 14.06; H131 6.19 15.25 15.22", "the path's end": "O104 5.07 11.83 14.37; B111 2.11 11.45 14.71; O112 2.30 12.68 15.21; H114 3.82 11.66 17.33; Zn117 3.93 13.54 15.44; C118 4.43 13.07 18.88; C119 4.71 11.92 17.91; H120 5.31 13.31 19.47; H121 4.12 13.97 18.35; H122 3.63 12.81 19.58; H123 5.01 11.01 18.44; H124 5.52 12.17 17.22; C125 4.42 16.36 16.07; C126 5.10 15.05 15.66; H127 3.95 16.29 17.05; H128 5.15 17.18 16.11; H129 3.64 16.65 15.36; H130 5.61 15.17 14.70; H131 5.88 14.77 16.38"}, "run_times": ["search for the lowest product with the learned potential PET-MAD and D3(BJ), 4 runs (116 to 131 atoms): 471 to 702 s each on 16 vCPUs (AMD EPYC).", "first guesses at the step's saddles with the learned potential PET-MAD and D3(BJ), 4 runs (116 to 131 atoms): 339 to 577 s each on 16 vCPUs (AMD EPYC).", "relaxations with a learned potential, and not DFT, 5 runs (114 to 131 atoms): 33 to 71 s each on one shared H100.", "checks of the proposed structures with the learned potential PET-MAD and D3(BJ), 5 runs (116 to 131 atoms): 37 to 168 s each on 8 vCPUs (AMD EPYC, Intel Xeon).", "r²SCAN+rVV10 relaxation in VASP, with the learned potential PET-MAD choosing the steps, 25 runs (112 to 131 atoms): 230 to 1,658 s each on 32 vCPUs (AMD EPYC, Intel Xeon).", "r²SCAN+rVV10 single point in VASP, after a rough start in RPBE, 28 runs (112 to 131 atoms): 189 to 1,094 s each on 32 vCPUs (AMD EPYC, Intel Xeon).", "r²SCAN+rVV10 relaxation of a molecule in VASP, with the learned potential PET-MAD choosing the steps, 7 runs (3 to 15 atoms): 92 to 7,446 s each on 8 vCPUs (AMD EPYC, Intel Xeon).", "r²SCAN+rVV10 single point of a molecule in VASP, after a rough start in RPBE, 5 runs (3 to 15 atoms): 86 to 295 s each on 8 vCPUs (AMD EPYC, Intel Xeon).", "search for the step's paths with the learned potential PET-MAD and D3(BJ) (131 atoms): 6,327 s on 16 vCPUs (AMD EPYC).", "searches for saddles and their ends with a learned potential, and not DFT, 3 runs (131 atoms): 37 to 129 s each on one shared H100.", "turning groups about their bonds, with no energies: 2 s on 4 vCPUs (Intel Xeon).", "r²SCAN+rVV10 search for saddles and their ends in VASP, with the learned potential PET-MAD choosing the steps (131 atoms): 7,744 s on 32 vCPUs (AMD EPYC).", "rev-vdW-DF2 single point in VASP, after a rough start in RPBE, 6 runs (116 to 131 atoms): 306 to 398 s each on 16 vCPUs (AMD EPYC, Intel Xeon).", "RPBE single point in VASP, after a rough start in RPBE, 6 runs (116 to 131 atoms): 198 to 331 s each on 16 vCPUs (AMD EPYC, Intel Xeon).", "HSE06-D3(BJ) single point in VASP, after a rough start in RPBE, 6 runs (116 to 131 atoms): 331 to 627 s each on 32 vCPUs (AMD EPYC, Intel Xeon).", "rev-vdW-DF2 single point of a molecule in VASP, after a rough start in RPBE, 2 runs (8 to 15 atoms): 42 to 184 s each on 8 vCPUs (AMD EPYC, Intel Xeon).", "RPBE single point of a molecule in VASP, after a rough start in RPBE, 2 runs (8 to 15 atoms): 18 to 129 s each on 8 vCPUs (AMD EPYC, Intel Xeon).", "HSE06-D3(BJ) single point of a molecule in VASP, after a rough start in RPBE, 2 runs (8 to 15 atoms): 30 to 168 s each on 8 vCPUs (AMD EPYC, Intel Xeon).", "r²SCAN+rVV10 force constants by finite differences in VASP, 5 runs (116 to 131 atoms): 2,232 to 17,549 s each on 32 vCPUs (AMD EPYC, Intel Xeon).", "r²SCAN+rVV10 force constants by finite differences in VASP, 2 runs (8 to 15 atoms): 1,084 to 8,311 s each on 8 vCPUs (AMD EPYC, Intel Xeon)."]}